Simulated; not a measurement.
{"formula": "Gd3NpO4Br4", "space_group": "Amm2", "property": "magnetic ground state among collinear orders", "method": {"name": "r²SCAN+rVV10", "program": "dft", "known_error": "On compounds of Ce, Yb and the actinides in our tests, it told rightly whether a magnet has a net moment or is an antiferromagnet in 29 of 41, and gave moments to 30 of 43 that have no magnetic order."}, "notes": ["The moments are spins alone, and a site's is that within a sphere whose radius is about 0.4 of its atom's shortest bond.", "A label such as Gd1 counts that element's sites, in the structure's order.", "The values with spin–orbit coupling rest on a further run, with no atom moved and the spins started along c. All the others leave it out. A small change in an actinide's spin doesn't show that the coupling matters little.", "A partly filled 5f shell has several states in r²SCAN, and a calculation can end in one that is up to 0.1 eV per atom above the lowest, with another gap and another ranking of the magnetic orders.", "The moments on neptunium are the spins alone, without the orbital moment, which opposes the spin and is usually as large or larger. The real moments on neptunium, and their order, may be quite different, or they may vanish.", "The fillings of the 5f orbitals in these states weren't compared, so some of the difference between them may not be a coupling of the spins.", "r²SCAN puts the filled 5f levels of neptunium too high and the empty ones too low, so the real gap may be much wider than r²SCAN's, as it was by 1.5 to 2 eV in our tests of three dioxides.", "With spin–orbit coupling a gap in r²SCAN+rVV10 is usually too narrow, so it needn't be nearer the real one than the gap without."], "caution": "Some of these results are doubtful; see the notes after them.", "values": {"magnetic_order": "antiferromagnetic", "kind_of_order_is_decided_in_this_method": true, "net_moment_μB_per_formula_unit": 0.0, "site_moments_μB": {"Gd1": [6.84, -6.84], "Gd2": [6.85, -6.85], "Np": [3.31, -3.31]}, "with_spin_orbit": {"sizes_of_spin_moments_μB": {"Gd": 6.81, "Np": 3.18}}, "without_it_on_the_same_k_points": {"sizes_of_spin_moments_μB": {"Gd": 6.84, "Np": 3.31}}, "list_of_orders": [{"order": "the ground state's order (spins opposed in all of the Np–Np pairs at 3.92 Å, half of the Gd1–Gd2 pairs at 3.59 Å, 2/3 of the Gd2–Gd2 pairs at 3.92 Å, none at 3.95 Å and all of the Gd1–Np pairs at 3.93 Å)", "energy_meV_per_magnetic_atom": -73}, {"order": "spins opposed in all of the Np–Np pairs at 3.92 Å, half of the Gd1–Gd2 pairs at 3.59 Å, 2/3 of the Gd2–Gd2 pairs at 3.92 Å, all at 3.95 Å and half of the Gd1–Np pairs at 3.93 Å", "energy_meV_per_magnetic_atom": -72}, {"order": "spins opposed in all of the Np–Np pairs at 3.92 Å, half of the Gd1–Gd2 pairs at 3.59 Å, all of the Gd2–Gd2 pairs at 3.92 Å, none at 3.95 Å and half of the Gd1–Np pairs at 3.93 Å", "energy_meV_per_magnetic_atom": -72}, {"order": "Gd opposed to Np (spins opposed in none of the Np–Np pairs at 3.92 Å, none of the Gd1–Gd2 pairs at 3.59 Å, none of the Gd2–Gd2 pairs at 3.92 Å, none at 3.95 Å and all of the Gd1–Np pairs at 3.93 Å)", "energy_meV_per_magnetic_atom": -29}, {"order": "parallel spins", "energy_meV_per_magnetic_atom": 0}]}, "structure": {"cell": {"a": 3.911, "b": 7.833, "c": 15.884}, "sites": [["Gd", "2a", 0, 0, 0], ["Gd", "4e", 0.5, 0.2508, 0.144], ["Np", "2a", 0, 0, 0.4908], ["O", "2b", 0.5, 0, 0.0729], ["O", "2b", 0.5, 0, 0.5708], ["O", "4d", 0, 0.2507, 0.5718], ["Br", "2a", 0, 0, 0.2455], ["Br", "2a", 0, 0, 0.7418], ["Br", "4e", 0.5, 0.2407, 0.8983]], "relaxed_in": "r²SCAN+rVV10", "starting_structure": "a calculated one, made by putting other elements into a structure from the Materials Project or the Crystallography Open Database and relaxing it with the learned potential PET-OMat"}, "ground_state": {"method": "r²SCAN+rVV10", "program": "dft", "energy_above_hull_meV_per_atom": 0}, "notes_on_the_results": {"notes": ["By their coarse meshes of k-points, the list's energies can be several meV off.", "Np spins are opposed in all of the Np–Np pairs at 3.91 Å. Gd spins are opposed in half of the Gd1–Gd2 pairs at 3.59 Å and in 2/3 of the Gd2–Gd2 pairs at 3.91 Å.", "This is the lowest state found from 21 collinear starts. The list's distances and energies, per Gd or Np atom, are from rougher runs with fewer k-points, on the structure relaxed from parallel spins. With the two compared states relaxed and with the full k-points, this state lies 74 meV per Gd or Np atom below parallel spins. The list leaves out further states, from −71 up.", "In its magnetic order, a distortion shifts atoms by up to 0.04 Å, which is averaged out in the structure that is given. Before that averaging, Np has 4 O (1 at 2.30, 2 at 2.35 and 1 at 2.37 Å)."]}}